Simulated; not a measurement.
{"formula": "CoPtF6", "space_group": "R-3", "property": "band gap", "method": {"name": "HSE06, without phonons or spin–orbit coupling, but for the values that name the coupling", "program": "dft", "known_error": "In our tests on 44 magnetic insulators of 3d metals, HSE06 missed the measured gap, mostly an edge of absorption, by 0.7 eV on average, and was usually too wide."}, "notes": ["The least direct gap is taken within one spin.", "HSE06's band edges were sought on its k-mesh, at points where the ground state's bands lie at or near their edges, and where its own levels pointed to a narrower gap. So a place that symmetry doesn't fix is usually taken from those bands, and is only rough.", "Excitations within a partly filled d shell can absorb light far below this gap.", "That is with the moments along c, and is only an estimate, since a magnet's band edges may be other states in the two methods.", "Coordinates of k are in the reciprocal axes of the conventional cell.", "The remaining notes are on the crystal's structure and ground state.", "r²SCAN+U can choose the wrong magnetic order, or give one to a crystal that really has none."], "structure": {"cell": {"a": 4.995, "c": 13.691}, "sites": [["Co", "3a", 0, 0, 0], ["Pt", "3b", 0, 0, 0.5], ["F", "18f", 0.0087, 0.354, 0.2487]], "relaxed_in": "r²SCAN+U (U = 2.3 eV on Co)", "starting_structure": "a measured one from the Crystallography Open Database"}, "values": {"band_gap_eV": 3.5, "gap_type": "between opposite spins", "valence_top_at": "near k = (0.02, 0.25, 0.7)", "conduction_bottom_at": "zone-boundary point k = (0, 0.5, 1)", "least_direct_gap_eV": 3.57, "least_direct_gap_at": "zone-boundary point k = (0, 0.5, 1)", "band_gap_with_spin_orbit_eV": 3.46, "sizes_of_the_largest_moments_within_atomic_spheres_μB": {"Co": 2.65}}, "ground_state": {"method": "r²SCAN+U", "program": "dft", "energy_above_hull_meV_per_atom": 0, "band_gap_eV": 2.49, "band_gap_with_spin_orbit_eV": 2.45, "magnetic_order": "ferromagnetic"}, "notes_on_the_results": {"notes": ["The valence top is in the minority spin, and the conduction bottom in the other.", "The gap with spin–orbit coupling is HSE06's, less the 0.04 eV that the coupling takes from the gap in r²SCAN+U on this structure."]}, "run_times": {"this_property": ["HSE06 single point with band energies (8 atoms, 81 k-points, bands at 2 k-points, spin-polarised): 31 s on 16 vCPUs (AMD EPYC)."]}}